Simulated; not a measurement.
{"formula": "Mn13Al4Sb2Si2O28", "space_group": "C2/m", "property": "effective masses", "method": {"name": "r²SCAN+U without spin–orbit coupling or phonons, as the bare bands' conductivity masses, averaged over each edge's carriers at 300 K", "program": "The DFT code and BoltzTraP2 26.3.1"}, "notes": ["A carrier's mass is the harmonic mean over directions.", "The distance to the next band is the least at one k-point, among the states within 0.1 eV of the edge.", "A density-of-states mass is that of one band with both spins which would hold as many carriers.", "The moments are held in their order, which a real crystal may have lost at 300 K. Another order, even of nearly the same energy, can halve or double a heavy mass.", "Values are capped at 50 mₑ. A heavier mass is only rough, and the interpolation's noise can make it far too light.", "These masses can depend strongly on the U, and with the same U two codes differed by a quarter in one of our tests. Real carriers in such a crystal may hop as small polarons, which are left out.", "Coordinates of k are in the reciprocal axes of the conventional cell.", "The remaining notes are on the crystal's structure and ground state.", "In our tests on oxides of divalent Mn or Ni, the gap in r²SCAN with a U was mostly too narrow, by up to 1.8 eV.", "r²SCAN+U can choose the wrong magnetic order, or give one to a crystal that really has none."], "caution": "Some of these results are doubtful; see the notes after them.", "values": {"electron_mass_mₑ": 0.4, "electron_masses_by_direction_mₑ": {"at 3° from a": 0.39, "along b": 0.4, "at 3° from the normal to the ab plane": 0.43}, "electron_density_of_states_mass_mₑ": 0.3, "effective_density_of_conduction_states_at_300_K_per_cm3": 4.2e+18, "conduction_bottom_at": "Γ", "distance_to_the_next_conduction_band_of_its_spin_eV": 1.17, "distance_to_the_conduction_bottom_of_the_other_spin_eV": 0.03, "hole_mass_mₑ": 27, "hole_masses_by_direction_mₑ": {"at 10° from the normal to the bc plane": 19, "at 10° from c": 24, "along b": "over 50"}, "hole_density_of_states_mass_mₑ": 11, "effective_density_of_valence_states_at_300_K_per_cm3": 9.2e+20, "valence_top_at": "near k = (0.49, 1, −0.18)", "distance_to_the_next_valence_band_of_its_spin_eV": 0.0, "distance_to_the_valence_top_of_the_other_spin_eV": 0.01}, "structure": {"cell": {"a": 5.576, "b": 22.897, "c": 9.106, "beta": 100.77}, "sites": [["Mn", "2a", 0, 0, 0], ["Mn", "4g", 0, 0.2873, 0], ["Mn", "4g", 0, 0.4273, 0], ["Mn", "8j", 0.2166, 0.1455, 0.6435], ["Mn", "8j", 0.2229, 0.4297, 0.6515], ["Al", "8j", 0.2366, 0.2849, 0.6814], ["Sb", "4g", 0, 0.1411, 0], ["Si", "4i", 0.2361, 0, 0.6894], ["O", "4i", 0.0589, 0, 0.3522], ["O", "4i", 0.3129, 0, 0.8717], ["O", "8j", 0.0826, 0.2748, 0.3533], ["O", "8j", 0.1537, 0.4413, 0.3791], ["O", "8j", 0.1692, 0.1516, 0.3997], ["O", "8j", 0.1883, 0.2072, 0.1184], ["O", "8j", 0.1936, 0.0778, 0.1151], ["O", "8j", 0.2381, 0.3547, 0.1206]], "relaxed_in": "r²SCAN+U (U = 1.7 eV on Mn)", "starting_structure": "a calculated one from the Materials Project"}, "ground_state": {"method": "r²SCAN+U", "program": "dft", "energy_above_hull_meV_per_atom": 0, "magnetic_order": "ferrimagnetic", "kind_of_order_is_decided_in_this_method": false}, "notes_on_the_results": {"notes": ["Holes, whose edge lies at a point near k = (0.49, 1, −0.18): 18.8 mₑ at 10° from the normal to the bc plane, 24.3 at 10° from c and 56 along b, with a harmonic mean of 26.8. Their density-of-states mass, that of one band with both spins which would hold as many carriers as all their valleys do, is 11.1 mₑ. At the edge's own wavevector, the next band of its spin lies 0.10 eV lower. Among the states within 0.1 eV of the edge, that vertical distance falls to zero. The other spin's edge lies about 0.01 eV lower.", "The remaining notes are on the crystal's structure and ground state.", "The magnetic order is undecided, since most of the net moment is that of Mn spins, alone or in chains or layers, on which the other spins' couplings largely cancel, and no order was obtained that differs only in that these alternate."], "on_the_method": {"known_error": "We have no test on magnets or on bands as narrow as its holes', whose masses depend strongly on the functional and the U, and whose real carriers often hop as small polarons."}}, "run_times": {"this_property": ["r²SCAN+U single point with band energies, 10 runs (49 atoms, 80 k-points, spin-polarised): from 83 s (bands at 1 k-point) to 6.1 min (bands at 160 k-points) on 16 vCPUs (AMD EPYC), summing to 41 min.", "BoltzTraP2, band interpolation and Boltzmann transport (49 atoms, 13 bands, 450 irreducible k-points): 14 s on 4 vCPUs (AMD EPYC).", "Together these used 11 vCPU-hours."]}}